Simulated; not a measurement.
{"formula": "Y2Mo3O12", "space_group": "P-42_1m", "property": "point defect", "of": {"defect": "Mg on Y's site"}, "method": {"name": "HSE06 supercell at one k-point, with the atoms held where r²SCAN left them after a search in PBEsol, and corrected for its size", "program": "VASP 6.6.1, with our DFT code for the band gap and the permittivities, and pydefect 0.10.1 for the correction", "known_error": "Only two deep acceptors' levels were checked, which were 0.06 and 0.13 eV deeper than measured; it binds localised holes less deeply than our study in r²SCAN, by up to 2 eV in the widest gaps."}, "notes": ["Charges from +1 to −1 were calculated, in a supercell of 68 atoms whose images lie 10.4 Å apart. There, at one mean-value k-point, away from Γ, VASP relaxed ten defect structures with PBEsol, and then, with r²SCAN, the best at each charge that the defect held. A relaxation stops, often at its first step in the second functional, once it is predicted to gain under 4 meV more in the first or 8 meV in the second, and that gain is counted. One that runs out of steps may have up to 50 meV left. The size correction (after Kumagai and Oba) uses a static permittivity of 8.0 to 8.3 by axis.", "This Mg has no valence electron left to give once the defect's charge is −1, so at +1 the further holes are on the host's atoms. Only the nearest neighbours are listed, so longer bonds may be left out.", "In such a compound of Mo, HSE06's gap may be too wide as well as too narrow, and the levels' depths err with it.", "The remaining notes are on the crystal's structure and ground state.", "A real form can lie above another if it is made at high pressure or temperature. DFT can also misrank two forms, as r²SCAN puts rutile above anatase, and hcp Co above bcc.", "In a wide-gap oxide of Ti, V, Nb, Ta, Mo or W, the gap in r²SCAN is typically 0 to 15% below the measured edge of absorption, by our tests."], "caution": "Some of these results are doubtful; see the notes after them.", "values": {"host_band_gap_eV": 5.02, "stable_charges": [1, -1], "transition_levels": [{"charges": "+1/-1", "above_valence_band_eV": 1.14, "below_conduction_band_eV": 3.89}]}, "structure": {"cell": {"a": 7.366, "c": 10.569}, "sites": [["Y", "4e", 0.1865, 0.6865, 0.2615], ["Mo", "2a", 0, 0, 0], ["Mo", "4e", 0.2069, 0.7069, 0.6444], ["O", "4e", 0.1946, 0.6946, 0.4789], ["O", "4e", 0.3734, 0.8734, 0.6904], ["O", "8f", 0.0045, 0.225, 0.704], ["O", "8f", 0.0407, 0.8095, 0.0967]], "relaxed_in": "r²SCAN", "starting_structure": "a calculated one from the Materials Project"}, "ground_state": {"method": "r²SCAN", "program": "our DFT code", "energy_above_hull_meV_per_atom": 8, "magnetic_order": "none"}, "notes_on_the_results": {"notes": ["VASP then ran HSE06 on four of the defect's structures and on the perfect cell, with the atoms held. Those are the states that were stable in r²SCAN or might become so, and the hybrid hasn't tested any other charge. The valence-band top is the perfect cell's highest level, moved by r²SCAN's step from its k-point to the true top, and the gap of 5.0 eV is HSE06's by our DFT code.", "As the Fermi level rises through the gap, the defect's charge goes from +1 to −1. (+1/−1) lies 1.14 eV above the valence-band top and 3.89 eV below the conduction-band bottom. It takes more than one electron at once (negative U), and there the charge 0 lies 0.14 eV higher.", "Counting from the valence-band top, the study from r²SCAN's energies, in the same gap, has (+1/0) unsettled at 0.82 eV; (0/−1) at 1.39 eV. That study's energy at a charge of 0 isn't plain r²SCAN's, whose self-interaction tends to spread a carrier. The trapped hole's energy is taken from its orbital, as calculated in the same structure without that carrier.", "At a charge of −1, it has 5 O at 2.08 to 2.12 Å, where Y had 7 O at 2.24 to 2.40 Å (of which 2 O are now 2.88 Å away), and lies 0.4 Å off the site. At a charge of +1, it has 7 O at 1.96 to 2.33 Å, where Y had 7 O at 2.24 to 2.40 Å, and lies 0.4 Å off the site, and two O have formed a bond of 1.46 Å.", "At a charge of +1, HSE06 leaves a force of 1.3 eV/Å, net of any in the perfect cell, on an atom, so that state might gain up to some tenths of an eV by relaxing. With self-interaction taken out, the study in r²SCAN traps a hole 1.39 eV from the valence-band top, at a charge of 0. Methods can differ by half an eV or more on such a carrier, even on one structure.", "The remaining notes are on the crystal's structure and ground state.", "The crystal lies 8 meV per atom above another structure of this formula, one built by analogy with a form of Sm₂Mo₃O₁₂, in space group C2/c."]}, "run_times": {"this_property": ["Our DFT code, r²SCAN single point (34 atoms, 3×3×3 k-mesh): 24 s on 4 vCPUs (Intel Xeon).", "Our DFT code, HSE06 single point with band energies (34 atoms, 8 k-points, bands at 1 k-point): 2.3 min on 16 vCPUs (Intel Xeon).", "Our DFT code, r²SCAN single point with band energies (34 atoms, 32 k-points, bands at 4 k-points): 42 s on 4 vCPUs (Intel Xeon).", "Our DFT code, r²SCAN DFPT Γ-point phonons, permittivity and Born charges with their ground state (34 atoms, 3×3×3 k-mesh, further k-points of its own for the field's response): 1.7 min on 16 vCPUs (AMD EPYC).", "pydefect, finite-size charge corrections, 20 runs: 2 to 3 s each on 4 vCPUs, summing to 42 s.", "Its runs, timed or not, include those on the perfect crystal, and the semilocal search for the defect's structures."]}}